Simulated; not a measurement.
{"subject": "Segregation of As in place of Si to the coincidence interface of tetragonal WSi2(110) with Ti-terminated TiN(111)", "series": ["Guests in place of Si at the coincidence interface of tetragonal WSi2(110) with Ti-terminated TiN(111), in which the guest changes", "As in place of Si at the interfaces of WSi2 (C11b), in which the other material or the faces that meet changes"], "method": "Plane-wave PAW r²SCAN, at a cutoff of 510 eV, with no spin–orbit coupling, zero-point energy or entropy. The periodic cell has 135 sites and one guest for every 0.71 nm² of the interface, 9.0 Å from its images. Its size is fixed, and its second interface, whose atoms are held, is 13.6 Å away across the WSi2. The learned potential PET-MAD proposed forms at the interface from 63 starts. r²SCAN relaxed 8 of those forms, mostly the likeliest to be lowest. The perfect crystal, in a cell of 81 sites, was searched likewise. Throughout, the perfect crystal included, the guest replaces one Si atom. It may prefer another sort of site, which isn't compared here. A guest beside a vacancy wasn't tried, and a large one may lie lower there. Nor was it tried on the sites of the TiN or inside that, where it may lie lower. Relaxations ran to 0.015 eV/Å, looser than the program's default, on 6 k-points with a Gaussian smearing of 0.25 eV. Each energy is a single point on 35 k-points, at a smearing of 0.15 eV, with a search for lower electronic states, extrapolated to no smearing. In those the program solves a few k-points and interpolates to the rest, which isn't its default, and the search's trials take a coarser mesh. The other cells' meshes are about as dense. The other methods are such single points on r²SCAN's lowest structures, scaled to their own volume of WSi2: PBEsol (480 eV, lengths × 0.9988) and RPBE (480 eV, lengths × 1.011). Neighbours are an element's atoms up to 1.25 times as far as its nearest. A segregation energy is a form's energy less that of the guest's lowest form in the perfect crystal, so a negative one means that the interface binds it. The perfect crystal's lowest form was also relaxed in r²SCAN in a cell of 432 sites. That changes its lowest energy by -0.05 eV in r²SCAN, -0.02 eV in PBEsol and -0.02 eV in RPBE, and the segregation energies count from there. Whether the guest would dissolve or precipitate isn't tested.", "known_errors": "In our tests on 6 cases at interfaces, twice the area moved the lowest segregation energy by 0.04 eV on average (8% of the mean size, and at most 0.11 eV), and the change in the work of separation by 0.07 eV on average (8% of the mean size, and at most 0.18 eV). Harder searches on other potentials found a form over 0.05 eV lower, in the bulk or at the interface, in none of 20 random cases, and on the faces in 4 of 20. None of those tests had a compound wire or SiO2. In MoSi2 and WSi2 a defect's energy can converge slowly with the cell's size. So a weak binding's sign may differ at a lower coverage. ", "lab_check": "Too few measurements could be compared to pass or fail our segregation energies at interfaces. Against the only one, a loosely measured enthalpy at Al's interface with Al₂O₃, r²SCAN bound the guest too weakly, by 57% of the measured size.", "clean_interface": {"method": "r²SCAN", "surface_cells_of_wire_and_partner": [4, 9], "angle_between_their_shortest_lattice_vectors_deg": 0.2, "wire_strain_percent": 0, "partner_principal_strains_percent": [1.2, 0.4], "wire_thickness_A": 13.6, "partner_thickness_A": 9.6, "wire_atoms_in_a_full_layer": 12, "wire_atoms_added_at_the_interface": 0, "wires_outer_layers": [{"atoms": 12, "spacing_from_the_partners_first_layer_A": 2.34}], "pairs_across_the_interface": {"Si-N": {"shortest_A": 3.49}, "Si-Ti": {"shortest_A": 2.46, "within_3.25_A": {"pairs_per_nm2": 19.7, "mean_A": 2.66}}, "W-N": {"shortest_A": 3.62}, "W-Ti": {"shortest_A": 2.55, "within_3.86_A": {"pairs_per_nm2": 26.8, "mean_A": 3.32}}}, "work_of_separation_J_m2": 4.49, "work_of_parting_one_layer_within_the_wire_J_m2": 4.3, "found_by": "learned potentials' searches over translations and the number of the wire's formula units, with the lowest forms relaxed in r²SCAN. The orientation and termination were chosen, and the interface was kept sharp."}, "in_the_perfect_crystal": [{"form": "in place of Si", "r²SCAN": {"site_without_the_guest": {"neighbours": "9 Si at a mean 2.88 Å and 5 W at a mean 2.61 Å", "Voronoi_volume_A3": 13.4}, "guest_to_neighbours_A": {"W": [2.61, 2.61, 2.61, 2.61, 2.62], "Si": [2.64, 2.68, 2.68, 2.68, 2.69, 3.22, 3.22, 3.23, 3.23]}, "guest_Voronoi_volume_A3": 13.9, "largest_move_of_the_host_A": 0.06, "guest_Bader_charge_e": -0.55}}], "at_the_interface": [{"form": "in place of Si, 1.4 Å from the plane", "such_places_per_nm2": 1.41, "r²SCAN": {"site_without_the_guest": {"neighbours": "1 Ti at a mean 2.47 Å, 6 Si at a mean 2.73 Å and 4 W at a mean 2.57 Å", "Voronoi_volume_A3": 13.2}, "guest_to_neighbours_A": {"Ti": [2.44], "W": [2.53, 2.59, 2.62, 2.62], "Si": [2.59, 2.66, 2.66, 2.67, 3.14, 3.14]}, "guest_Voronoi_volume_A3": 13.8, "largest_move_of_the_host_A": 0.07, "guest_Bader_charge_e": -0.77, "segregation_energy_eV": -0.6}}, {"form": "in place of Si, 1.4 Å from the plane (the tightest site)", "such_places_per_nm2": 1.41, "r²SCAN": {"site_without_the_guest": {"neighbours": "1 Ti at a mean 2.46 Å, 4 W at a mean 2.58 Å and 6 Si at a mean 2.71 Å", "Voronoi_volume_A3": 13.0}, "guest_to_neighbours_A": {"Ti": [2.44], "W": [2.52, 2.6, 2.64, 2.64], "Si": [2.58, 2.63, 2.63, 2.65, 3.12, 3.13]}, "guest_Voronoi_volume_A3": 13.7, "largest_move_of_the_host_A": 0.09, "guest_Bader_charge_e": -0.78, "segregation_energy_eV": -0.5}}, {"form": "in place of Si, 1.1 Å from the plane (the roomiest site)", "such_places_per_nm2": 1.41, "r²SCAN": {"site_without_the_guest": {"neighbours": "4 W at a mean 2.63 Å, 6 Si at a mean 2.85 Å, 3 Ti at a mean 2.92 Å and 3 N at a mean 3.95 Å", "Voronoi_volume_A3": 14.3}, "guest_to_neighbours_A": {"W": [2.61, 2.61, 2.64, 2.75], "Ti": [2.67, 2.67], "Si": [2.68, 2.73, 2.73, 2.77, 3.31, 3.31], "N": [3.45, 4.1, 4.1]}, "guest_Voronoi_volume_A3": 14.8, "largest_move_of_the_host_A": 0.07, "guest_Bader_charge_e": -0.82, "segregation_energy_eV": -0.46}}, {"form": "in place of Si, 1.1 Å from the plane", "such_places_per_nm2": 2.82, "r²SCAN": {"site_without_the_guest": {"neighbours": "4 W at a mean 2.62 Å, 4 Si at a mean 2.64 Å, 2 Ti at a mean 2.71 Å and 3 N at a mean 3.94 Å", "Voronoi_volume_A3": 14.2}, "guest_to_neighbours_A": {"W": [2.58, 2.62, 2.64, 2.73], "Si": [2.66, 2.66, 2.75, 2.79, 3.31], "Ti": [2.67, 2.68], "N": [3.44, 4.1, 4.14]}, "guest_Voronoi_volume_A3": 14.7, "largest_move_of_the_host_A": 0.07, "guest_Bader_charge_e": -0.82, "segregation_energy_eV": -0.45}}, {"form": "in place of Si, 1.1 Å from the plane", "such_places_per_nm2": 1.41, "r²SCAN": {"site_without_the_guest": {"neighbours": "4 Si at a mean 2.66 Å, 4 W at a mean 2.63 Å, 3 Ti at a mean 2.89 Å and 3 N at a mean 3.89 Å", "Voronoi_volume_A3": 14.3}, "guest_to_neighbours_A": {"W": [2.61, 2.61, 2.67, 2.75], "Ti": [2.65, 2.65, 3.3], "Si": [2.65, 2.73, 2.73, 2.8], "N": [3.48, 4.01, 4.01]}, "guest_Voronoi_volume_A3": 14.8, "largest_move_of_the_host_A": 0.07, "guest_Bader_charge_e": -0.84, "segregation_energy_eV": -0.44}}, {"form": "in place of Si, 1.1 Å from the plane", "such_places_per_nm2": 2.82, "r²SCAN": {"site_without_the_guest": {"neighbours": "4 Si at a mean 2.63 Å, 4 W at a mean 2.64 Å and 3 Ti at a mean 2.90 Å", "Voronoi_volume_A3": 14.2}, "guest_to_neighbours_A": {"W": [2.57, 2.61, 2.69, 2.77], "Si": [2.63, 2.66, 2.75, 2.81], "Ti": [2.64, 2.66], "N": [3.47, 3.99, 4.0]}, "guest_Voronoi_volume_A3": 14.6, "largest_move_of_the_host_A": 0.07, "guest_Bader_charge_e": -0.85, "segregation_energy_eV": -0.42}}], "lowest_form": {"segregation_energy_eV": {"r²SCAN": -0.6, "PBEsol": -0.61, "RPBE": -0.58}, "agreement": "The methods agree on the sign. In r²SCAN, PBEsol and RPBE the interface binds the guest. They span 0.03 eV, or 5% of the largest."}, "cohesion": {"method": "The cell is parted between its two materials by 13 Å of vacuum, with a dipole correction, and relaxed. The change in the work of separation is the guest's energy on the faces less that in its lowest form at the interface (Rice and Wang's measure), so a positive one strengthens it and a negative one embrittles it. This is ideal brittle parting, with no plasticity, and it matters only as far as the guest gathers there. r²SCAN relaxed 2 of the potential's forms on the faces. The two materials stay joined at the cell's second interface.", "lab_check": "This sort missed its lab check, of the sign of a guest's effect on adhesion. With the guest in the lowest form that counted on either face, r²SCAN (in some cases r²SCAN+rVV10) had the right sign in 12 of 13 cases where it lowers a measured adhesion, and in 6 of 11 where it raises one (3 of 11 before we found values on oxides' faces unsound, and stopped counting them). With the guest kept on the wire's face those were 9 of 13 and 9 of 11. Most of the measurements are loose, and a bare face can be far more reactive than a real one.", "doubts": ["Some of these results are doubtful; see the notes after them."], "with_the_guest_on_the_face_of_the_wire": {"form": "in place of Si, 1.2 Å beyond the outermost plane of the face of WSi2", "r²SCAN": {"site_without_the_guest": {"neighbours": "4 Si at a mean 2.62 Å and 4 W at a mean 2.62 Å"}, "guest_off_that_site_A": 1.42, "guest_to_neighbours_A": {"Si": [2.35], "W": [2.68, 2.68]}, "largest_move_of_the_host_A": 0.14, "guest_Bader_charge_e": -0.63, "change_in_work_function_eV": 0.27, "segregation_energy_eV": -1.26}, "change_in_work_of_separation_eV_per_guest": {"r²SCAN": -0.66, "PBEsol": -0.34, "RPBE": -0.76}, "at_this_coverage": {"r²SCAN": {"J_m2": -0.15, "percent_of_the_clean_work": -3.3}}, "agreement": "The methods agree on the sign. In r²SCAN, PBEsol and RPBE it lowers the work of this parting, which isn't the easiest. They span 0.42 eV, or 55% of the largest."}, "with_the_guest_on_the_face_of_the_other_material": {"form": "1.9 Å beyond the outermost plane of the face of TiN, with one Si site left empty on the other face", "r²SCAN": {"site_without_the_guest": {"neighbours": "4 Si at a mean 2.62 Å and 4 W at a mean 2.62 Å"}, "guest_to_neighbours_A": {"Ti": [2.53, 2.55, 2.56], "N": [3.46, 3.46, 3.49]}, "largest_move_of_the_host_A": 0.07, "guest_Bader_charge_e": -1.24, "change_in_work_function_eV": 0.32, "segregation_energy_eV": -2.24}, "change_in_work_of_separation_eV_per_guest": {"r²SCAN": -1.64, "PBEsol": -1.08, "RPBE": -1.63}, "at_this_coverage": {"r²SCAN": {"J_m2": -0.37, "percent_of_the_clean_work": -8.3}}, "agreement": "The methods agree on the sign. In r²SCAN, PBEsol and RPBE it lowers the work of separation of the interface. They span 0.56 eV, or 34% of the largest."}, "notes_on_the_results": {"doubts": ["In r²SCAN, PBEsol and RPBE, on the faces, the cell without the guest is magnetic, and the guest can change its moments.", "The clean WSi2 parts more easily within itself, so this isn't where the joint would break, and its own atoms may also gain by staying on the other face."]}}, "structure": {"about": "The lowest form at the interface, relaxed in r²SCAN, in Å, from the guest outwards. The interface is normal to z.", "cell": [[9.029, 0.0, 0.0], [4.46, 7.851, 0.0], [1.113, 0.648, 23.214]], "atoms": "As 0.00 0.00 0.00; Ti -0.05 -0.02 2.44; W -1.15 -0.67 -2.16; W 2.23 1.30 0.04; Si 1.13 0.66 -2.23; W 0.00 -2.62 0.07; W -2.28 1.30 0.07; Si -0.01 2.65 0.20; Si 2.30 -1.31 0.20; Si -2.30 -1.34 0.19; Si 1.14 -1.98 -2.15; Si -1.16 1.97 -2.15; Ti 3.00 -0.02 2.48; Ti 1.46 2.63 2.48; Ti -1.54 -2.62 2.44; Ti 1.53 -2.63 2.45; Ti -3.05 -0.03 2.44; Ti -1.53 2.63 2.45; N 1.49 -0.88 3.60; N -0.04 1.74 3.60; N -1.53 -0.89 3.61; W 3.38 -0.66 -2.15; W 1.09 3.26 -2.15; Si -1.12 -3.27 -2.14; Si -3.40 0.64 -2.14; Si -0.03 -0.02 -4.44; Si 3.34 1.95 -2.21; Si -3.40 -1.98 -2.11; Si 4.47 0.08 0.23; Si 2.27 3.85 0.23; N 2.98 1.74 3.59; N 0.00 -3.50 3.59; N -3.04 1.74 3.59; Ti 1.47 0.86 4.78; Ti -0.01 -1.76 4.77; Ti -1.54 0.87 4.77; Si 2.27 -1.31 -4.42; Si -0.02 2.62 -4.42; W 2.23 1.30 -4.44; W 0.00 -2.62 -4.43; W -2.28 1.30 -4.43; Si -2.26 -1.31 -4.44; Si 4.46 2.60 -0.11; W -4.51 -2.63 0.12; Ti 4.49 2.62 2.35; Ti -4.52 -2.62 2.68; N -2.99 -3.51 3.65; N -4.53 -0.86 3.65; Ti 2.98 -1.75 4.85; Ti -0.05 3.46 4.85; Ti -3.00 -1.74 4.85; N -0.03 -0.01 6.01; Si -2.26 -3.93 -4.42; Si -4.54 -0.02 -4.42; Ti 4.48 0.86 4.81; Ti 2.96 3.48 4.81; N 2.99 0.01 6.05; N 1.48 2.61 6.05; N 1.49 -2.64 6.05; N -1.50 -2.64 6.05; N -1.57 2.61 6.05; N -3.05 0.01 6.05; Si 1.11 0.65 -6.70; W -1.14 -0.66 -6.70; Si 4.49 2.62 -4.43; W -4.51 -2.62 -4.42; Si -5.63 -3.27 -2.10; W 5.62 3.27 -2.18; Si 1.11 -1.97 -6.71; Si -1.17 1.94 -6.71; Ti 1.50 -0.89 7.26; Ti -0.03 1.76 7.26; Ti -1.54 -0.89 7.26; W 3.37 -0.66 -6.69; W 1.09 3.26 -6.69; Si -1.11 -3.27 -6.71; Si -3.39 0.65 -6.71; Si 6.66 3.88 0.23; Si 3.35 1.95 -6.70; Si -3.39 -1.97 -6.69; N -6.03 -3.51 3.66; N 4.47 2.61 6.05; N -4.52 -2.62 6.09; Ti 2.97 1.73 7.30; Ti 0.00 -3.50 7.29; Ti -3.05 1.74 7.29; Ti 5.97 3.48 4.80; N 1.49 0.87 8.44; N -0.02 -1.77 8.45; N -1.56 0.87 8.45; Ti -3.02 -3.50 7.35; Ti -4.54 -0.88 7.35; Si -6.76 -3.93 -4.43; Si -0.02 -0.01 -9.03; N 2.99 -1.75 8.51; N -3.02 -1.75 8.51; N -0.05 3.48 8.51; W 2.22 1.29 -8.94; W 5.61 3.27 -6.68; Si -5.62 -3.27 -6.69; W 0.00 -2.62 -8.97; W -2.28 1.30 -8.97; Si 2.25 -1.31 -8.98; Si -0.03 2.61 -8.98; Si -2.26 -1.31 -9.02; Ti -0.03 -0.01 9.41; N 4.48 0.86 8.52; N 2.96 3.48 8.52; Si -2.25 -3.93 -8.98; Si -4.53 -0.01 -8.98; Ti 1.49 -2.61 9.62; Ti -1.55 2.59 9.62; Ti 2.95 -0.01 9.66; Ti 1.45 2.58 9.66; Ti -6.01 -3.49 7.33; Ti -1.50 -2.60 9.66; Ti -3.01 -0.01 9.66; Si 4.50 2.62 -8.92; W -4.50 -2.61 -8.95; N 5.96 3.48 8.51; Ti -4.50 -2.61 9.71; Ti 4.46 2.60 9.74; W -1.14 -0.66 -11.25; Si 1.16 0.68 -11.34; Si 1.13 -2.00 -11.32; Si -1.19 1.98 -11.32; Si 3.37 1.97 -11.01; W 3.37 -0.67 -11.19; W 1.08 3.27 -11.19; Si -1.09 -3.34 -11.34; Si -3.45 0.71 -11.34; Si -6.78 -3.94 -8.92; Si -3.42 -1.98 -11.31; Si -5.66 -3.29 -11.03; W 5.61 3.27 -11.17"}, "run_times": ["relaxations with the learned potential PET-MAD, which propose the guest's sites, 3 runs (81 to 135 atoms): 41 to 203 s each on 16 vCPUs (AMD EPYC).", "r²SCAN relaxation, 13 runs (81 to 135 atoms): 53 to 471 s each on 8 vCPUs (AMD EPYC, AMD EPYC 9755, Intel Xeon).", "r²SCAN single point, with a search for lower electronic states, in the DFT code, 4 runs (81 atoms): 210 to 464 s each on 8 vCPUs (AMD EPYC, Intel Xeon).", "PBEsol stresses of the perfect crystal, for its lattice, in the DFT code (3 atoms): 22 s on 16 vCPUs (AMD EPYC).", "PBEsol single point, with a search for lower electronic states, in the DFT code, 4 runs (81 atoms): 87 to 503 s each on 8 vCPUs (AMD EPYC, Intel Xeon).", "RPBE stresses of the perfect crystal, for its lattice, in the DFT code (3 atoms): 25 s on 16 vCPUs (AMD EPYC).", "RPBE single point, with a search for lower electronic states, in the DFT code, 4 runs (81 atoms): 103 to 935 s each on 8 vCPUs (AMD EPYC, Intel Xeon).", "r²SCAN single point, with a search for lower electronic states, in the DFT code, 7 runs (135 atoms): 484 to 745 s each on 16 vCPUs (AMD EPYC, Intel Xeon).", "PBEsol single point, with a search for lower electronic states, in the DFT code, 2 runs (135 atoms): 356 to 362 s each on 16 vCPUs (AMD EPYC, Intel Xeon).", "RPBE single point, with a search for lower electronic states, in the DFT code, 2 runs (135 atoms): 304 to 429 s each on 16 vCPUs (AMD EPYC, Intel Xeon).", "r²SCAN relaxation, 3 runs (135 atoms): 1,654 to 2,493 s each on 16 vCPUs (AMD EPYC, Intel Xeon).", "r²SCAN relaxation, 2 runs (135 to 432 atoms): 15 to 47 s each on one H100.", "r²SCAN single point, with a search for lower electronic states, in the DFT code (135 atoms): 134 s on one H200.", "r²SCAN single point, with a search for lower electronic states, in the DFT code, 4 runs (135 to 432 atoms): 49 to 147 s each on one H100.", "PBEsol single point, with a search for lower electronic states, in the DFT code, 4 runs (135 to 432 atoms): 25 to 65 s each on one H100.", "PBEsol single point, with a search for lower electronic states, in the DFT code (135 atoms): 50 s on one H200.", "RPBE single point, with a search for lower electronic states, in the DFT code, 4 runs (135 to 432 atoms): 24 to 62 s each on one H100.", "RPBE single point, with a search for lower electronic states, in the DFT code (135 atoms): 58 s on one H200."]}